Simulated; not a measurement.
{"formula": "GaSe", "space_group": "P-6m2", "property": "Raman spectrum", "method": {"name": "harmonic modes at Γ, from force constants by displacements in r²SCAN+rVV10, and Born charges and Raman tensors by perturbation theory in r²SCAN, with Placzek's formula for a powder's areas at 532 nm and 300 K, off resonance", "program": "The DFT code, with our own scripts for the modes, their symmetries and their areas", "known_error": "In our tests on 40 insulators, half of 110 measured Raman lines were met within 1.4%, and nine in ten within 7%; the line of largest area was the one that is measured strongest in 8 of 10 crystals (whose spectra we took from memory), and no efficiency was set against a measured one."}, "notes": ["Strongest means of largest area. Widths aren't calculated, and a narrow line may stand taller.", "Only a few kinds of bond are examined in naming a mode's motion, so it may also stretch others.", "Polar modes are given at their transverse frequencies, with only the Raman area that is scattered within about 15 cm⁻¹ of those. Their longitudinal and oblique waves scatter at other frequencies, and are left out of the lines, the total and the shares.", "The remaining notes are on the crystal's structure and ground state.", "The gap in r²SCAN+rVV10 is typically 20 to 30% too narrow, by our tests."], "caution": "Some of these results are doubtful; see the notes after them.", "values": {"lines_allowed_by_symmetry": 11, "strongest_line_cm-1": 135, "strongest_line_percent_of_area": 75, "strongest_line_efficiency_1e-9_per_cm_per_sr": 4100, "total_efficiency_1e-9_per_cm_per_sr": 5400, "lines": [{"frequency_cm-1": 19, "symmetry": "E′", "area_percent_of_strongest": null, "kinetic_energy_and_motion": "Se 52%, Ga 48%"}, {"frequency_cm-1": 57, "symmetry": "E″", "area_percent_of_strongest": "<1", "kinetic_energy_and_motion": "Se 53%, Ga 47%"}, {"frequency_cm-1": 59, "symmetry": "E″", "area_percent_of_strongest": 21, "kinetic_energy_and_motion": "Se 52%, Ga 48%"}, {"frequency_cm-1": 129, "symmetry": "A1′", "area_percent_of_strongest": "<1", "kinetic_energy_and_motion": "Se 85%, Ga 15%"}, {"frequency_cm-1": 135, "symmetry": "A1′", "area_percent_of_strongest": 100, "kinetic_energy_and_motion": "Se 85%, Ga 15%"}, {"frequency_cm-1": 207, "symmetry": "E″", "area_percent_of_strongest": "<1", "kinetic_energy_and_motion": "Ga 53%, Se 47%; stretches Ga–Se"}, {"frequency_cm-1": 209, "symmetry": "E″", "area_percent_of_strongest": 4, "kinetic_energy_and_motion": "Ga 52%, Se 48%; stretches Ga–Se"}, {"frequency_cm-1": 213, "symmetry": "E′", "area_percent_of_strongest": "<1", "kinetic_energy_and_motion": "Ga 53%, Se 47%; stretches Ga–Se"}, {"frequency_cm-1": 214, "symmetry": "E′", "area_percent_of_strongest": "<1", "kinetic_energy_and_motion": "Ga 52%, Se 48%; stretches Ga–Se"}, {"frequency_cm-1": 309, "symmetry": "A1′", "area_percent_of_strongest": 5, "kinetic_energy_and_motion": "Ga 85%, Se 15%"}, {"frequency_cm-1": 310, "symmetry": "A1′", "area_percent_of_strongest": 3, "kinetic_energy_and_motion": "Ga 85%, Se 15%"}], "optical_modes_by_where_symmetry_allows_them": {"Raman": "4A1′ + 4E″", "infrared": "3A2″", "Raman and infrared": "3E′"}, "mean_electronic_permittivity": 6.86}, "measured": ["The measured highest Raman-active phonon that isn't an LO mode is 308 cm⁻¹, by Raman spectroscopy, on a bulk crystal (quoted by Rakhlin et al., arXiv:2310.01979, 2023).", "A measured frequency includes anharmonicity, which a harmonic one leaves out, and a mode that the measurement doesn't see can lie higher.", "Measured: electronic permittivity 7.3 (ε, single crystal, in the basal plane, 298 K, near 1 um, interference fringes).", "Measured: electronic permittivity 6.73 (ε, in the basal plane, infrared reflectivity)."], "structure": {"cell": {"a": 3.755, "c": 16.06}, "sites": [["Ga", "2g", 0, 0, 0.0757], ["Ga", "2h", "1/3", "2/3", 0.4243], ["Se", "2g", 0, 0, 0.3523], ["Se", "2i", "2/3", "1/3", 0.1478]], "relaxed_in": "r²SCAN+rVV10", "starting_structure": "a measured one from the Crystallography Open Database"}, "ground_state": {"method": "r²SCAN+rVV10", "program": "dft", "energy_above_hull_meV_per_atom": 0, "magnetic_order": "none"}, "notes_on_the_results": {"notes": ["Its lines under 50 cm⁻¹ aren't counted among the strongest, in the shares or in the efficiencies. They lie close to the laser's own line, and their areas go nearly as the inverse square of an unsure frequency. As calculated, and in percent of the strongest line above 50 cm⁻¹, the area is 6 at 19 cm⁻¹.", "In the vibration at 135 cm⁻¹, with the largest move of an atom taken as 0.1 Å, the first-order changes of length include +0.09 Å for Ga–Ga (2.43 Å long) and +0.02 to +0.03 Å for Ga–Se (2.46 Å long).", "For the three strongest lines above 50 cm⁻¹, the sites with at least 15% of the kinetic energy are: Se1 (44%) and Se2 (41%) in the A1′ line at 135 cm⁻¹; Se2 (33%), Ga1 (30%), Se1 (20%) and Ga2 (18%) in the E″ line at 59 cm⁻¹; Ga1 (83%) in the A1′ line at 309 cm⁻¹. An element's sites are numbered in the structure's order.", "With a least direct gap of only 1.43 eV in r²SCAN+rVV10, the Raman strengths are rough, and in our test a gap of 1.2 eV gave ZnO the wrong strongest line. They grow fast as a gap narrows, so any error in the gap shows in them, and a laser of 2.33 eV that is near the real gap, or above it, gives other strengths, by resonance.", "The lowest frequency is too near zero to tell whether the crystal would distort, since for such a vibration a real one under 20 cm⁻¹ can't be told from an imaginary one.", "A separate calculation of its harmonic spectrum, by frozen waves, found no imaginary mode at its own wavevectors."]}, "run_times": {"this_property": ["r²SCAN+rVV10 finite-difference Γ-point phonons with their ground state (8 atoms, 128 k-points): 31 s on 16 vCPUs (AMD EPYC).", "r²SCAN DFPT permittivity and Born charges with their ground state (8 atoms, 128 k-points, 432-point k-mesh for the density and further k-points of its own for the field's response): 27 s on 16 vCPUs (AMD EPYC).", "r²SCAN DFPT Raman tensors and χ⁽²⁾ with their ground state (8 atoms, 72 k-points, 784-point k-mesh for the density and further k-points of its own for the field's response): 5.2 min on 16 vCPUs (AMD EPYC).", "Together these used 99 vCPU-minutes."]}}